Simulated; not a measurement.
{"formula": "CsWH2F8", "space_group": "P-1", "property": "relaxed structure and formation energy", "method": {"name": "r²SCAN+U (U = 3 eV on W)", "program": "dft", "known_error": "On oxides and halides with a U in our tests, it missed measured formation enthalpies by 0.03 eV per atom and volumes by 1% on average. Its competing phases and elements may have used any of our builds. Put on one zero, their energies agreed within 0.13 meV per atom in nine of ten, but about one magnetic run in fifty ended in another state."}, "notes": ["The values with spin–orbit coupling rest on a further run, with no atom moved and the spins started along c. All the others leave it out.", "The hull is built from a list of measured and predicted phases of these elements, in the same method. Most of those were relaxed by a learned potential and then loosely by DFT, which in a few left the potential's cell as it was.", "The energies of the metals with a U, and of O₂, F₂ and Cl₂, each have a shift that is fitted to measured formation enthalpies.", "In our tests on fluorides of Cr and Co, the method favoured the metal's higher valence by about 0.2 eV per metal atom, which bears on the energy above the hull.", "A label such as F1 counts that element's sites, in the structure's order.", "The formation energy is relative to bcc Cs, W's fitted energy, H₂ molecules and F₂'s fitted energy.", "Our list of phases has no other structure of this formula, so none was compared.", "The formation energy isn't corrected for spin–orbit coupling.", "The gap in r²SCAN+U may be too narrow, but a U on Mo or W can also open a gap in a crystal that is really a metal.", "The magnetic orders were compared without spin–orbit coupling, which is strong on W, and can change which is lowest.", "r²SCAN+U can choose the wrong magnetic order, or give one to a crystal that really has none.", "A U can give moments to a compound with one d electron that really has none, as it does the metal SrVO₃, and VO₂, whose ions really pair."], "caution": "Some of these results are doubtful; see the notes after them.", "structure": {"cell": {"a": 5.007, "b": 5.164, "c": 8.423, "alpha": 83.36, "beta": 89.9, "gamma": 67.45}, "sites": [["Cs", "1a", 0, 0, 0], ["W", "1b", 0, 0, 0.5], ["H", "2i", 0.4435, 0.3297, 0.2192], ["F", "2i", 0.2278, 0.7865, 0.3406], ["F", "2i", 0.2115, 0.2257, 0.4825], ["F", "2i", 0.2584, 0.7607, 0.6776], ["F", "2i", 0.3274, 0.3461, 0.1263]], "relaxed_in": "r²SCAN+U (U = 3 eV on W)", "before_relaxation": {"source": "a calculated one from the Alexandria database", "space_group": "P-1", "cell": {"a": 5.007, "b": 5.151, "c": 8.538, "alpha": 79.12, "beta": 89.91, "gamma": 70.5}, "sites": [["Cs", "1a", 0, 0, 0], ["W", "1b", 0, 0, 0.5], ["H", "2i", 0.4749, 0.3222, 0.2125], ["F", "2i", 0.2209, 0.8046, 0.3429], ["F", "2i", 0.222, 0.2356, 0.492], ["F", "2i", 0.2502, 0.7365, 0.6847], ["F", "2i", 0.3436, 0.3416, 0.1236]]}}, "values": {"formation_energy_eV_per_atom": -2.503, "energy_above_hull_meV_per_atom": 29, "band_gap_eV": 2.07, "gap_is_direct": false, "least_direct_gap_eV": 2.12, "density_g_per_cm3": 3.92, "volume_Å3_per_atom": 16.63, "magnetic_order": "ferromagnetic", "kind_of_order_is_decided_in_this_method": false, "net_moment_μB_per_formula_unit": 1.0, "band_gap_with_spin_orbit_eV": 2.07, "dimensions_of_bonding": 3, "is_polar": false, "nearest_neighbours_Å": {"H–F": 0.95, "W–F": 1.85, "Cs–F": 3.01}, "neighbours": {"Cs": "10 F at 3.01 to 3.39 Å", "W": "6 F (2 at 1.85, 2 at 1.92 and 2 at 1.95 Å) [WF₆ octahedron, angles 86 to 94°]", "H": "1 F at 0.95 Å, facing 1 F at 1.61 Å (F–H···F 155°)", "F1": "1 W at 1.92 Å and 1 Cs at 3.01 Å", "F2": "1 W at 1.85 Å", "F3": "1 H at 1.61 Å (bonded to another atom), 1 W at 1.95 Å and 1 Cs at 3.18 Å", "F4": "1 H at 0.95 Å and 3 Cs (1 at 3.12, 1 at 3.19 and 1 at 3.39 Å)"}, "lowest_mixture_of_other_formulas": [{"formula": "CsWF6", "space_group": "R-3", "share_of_atoms": 0.667, "formation_energy_eV_per_atom": -2.97, "structure_is_from": "our own calculations"}, {"formula": "HF", "space_group": "Cmc2_1", "share_of_atoms": 0.333, "formation_energy_eV_per_atom": -1.657, "structure_is_from": "our own calculations"}], "energy_above_that_mixture_meV_per_atom": 29}, "notes_on_the_results": {"notes": ["DFT reaches this structure both by itself and after a learned potential has taken the relaxation's first steps. No distortion of lower symmetry was looked for, except any that an order of spins or orbitals brings, so the crystal may be unstable against one.", "Another state ties with parallel spins, which are shown by convention.", "The lowest orders that were compared lie within 1 meV per magnetic atom of each other, so in this method the crystal would order only below about 10 K, if at all, unless other pairs of spins couple more strongly.", "The magnetic order is undecided, since the lowest states are too close to rank with confidence.", "The gap depends on the order: in r²SCAN+U and on the same k-points, another state, with opposed spins and no net moment, has a gap that is 0.12 eV wider.", "Occupations of the d shells' natural orbitals, out of 1 for each spin, with U = 3 eV on W: W, majority 0.97, 0.33, 0.30, 0.26, 0.24 and minority 0.31, 0.29, 0.24, 0.22, 0.19.", "The electrons with a U may settle in several states, and this is the lowest that a search found in this cell.", "The band gap is indirect, from the zone-boundary point k = (0.5, 0, −0.5) to the zone-boundary point k = (0.5, 0.5, 0.5). Both edges of the gap belong to the majority spin. The least direct gap within one spin lies at the zone-boundary point k = (0.5, 0, −0.5). Here k is in the reciprocal axes of the conventional cell."]}, "run_times": {"relaxation_and_ground_state": ["The learned potential PET-MAD, first guess at the structure, which DFT may not use (12 atoms): 16 s on 4 vCPUs (AMD EPYC).", "r²SCAN+U single point, 12 runs (12 atoms): from 7 s (32 k-points, light settings) to 27 s (48 k-points, spin-polarised) on 4 vCPUs (Intel Xeon), summing to 3.1 min.", "r²SCAN+U single point, 10 runs (spin-polarised): from 6 s (24 atoms, 16 k-points, light settings) to 38 s (24 atoms, 112 k-points) on 16 vCPUs (Intel Xeon), summing to 2.6 min.", "r²SCAN+U search for the lowest filling of the orbitals, 3 runs (12 atoms, 18 k-points, spin-polarised, light settings): 15 s to 1.9 min each on 4 vCPUs (Intel Xeon), summing to 3.6 min.", "r²SCAN+U relaxation, 3 runs (12 atoms, spin-polarised): from 10 s (48 k-points, 2 steps) to 44 s (48 k-points, 11 steps) on 16 vCPUs (Intel Xeon), summing to 68 s.", "r²SCAN+U single point with band energies, 3 runs (12 atoms, 224 k-points, spin-polarised): from 24 s (bands at 15 k-points) to 32 s (bands at 68 k-points) on 16 vCPUs (Intel Xeon), summing to 82 s.", "r²SCAN+U single point with band energies (12 atoms, 32 k-points, bands at 18 k-points, spin-polarised): 21 s on 4 vCPUs (Intel Xeon).", "r²SCAN+U+SOC single point with band energies (12 atoms, 32 k-points, bands at 18 k-points): 22 s on 16 vCPUs (Intel Xeon).", "Together these used 1.9 vCPU-hours."]}}